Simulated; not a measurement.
{"formula": "LaRh2Sn", "space_group": "Pmmn", "property": "relaxed structure and formation energy", "method": {"name": "r²SCAN", "program": "dft", "known_error": "On alloys and other crystals with few anions or none in our tests, it missed measured formation enthalpies by 0.05 eV per atom and volumes by 1.5% on average. Its competing phases and elements may have used any of our builds. Put on one zero, their energies agreed within 0.13 meV per atom in nine of ten, but about one magnetic run in fifty ended in another state."}, "notes": ["A learned potential took the relaxation's first steps, and DFT finished it. No distortion of lower symmetry was looked for, except any that an order of spins or orbitals brings, so the crystal may be unstable against one.", "The values with spin–orbit coupling rest on a further run, with no atom moved. All the others leave it out.", "The hull is built from a list of measured and predicted phases of these elements, in the same method. Most of those were relaxed by a learned potential and then loosely by DFT, which in a few left the potential's cell as it was.", "In our tests the cohesive energies of 22 transition metals missed by 0.4 eV per atom on average, and a compound carries its elements' errors in proportion.", "The states at the Fermi level are averaged over about 0.1 eV.", "The formation energy is relative to double hcp La, fcc Rh and grey Sn.", "r²SCAN puts grey tin, the reference for Sn, about 0.1 eV per atom too far below white tin, the metal (against the real difference in Mehl et al., arXiv:2010.07168). So a metal's formation energy can be about 0.1 eV too high for each Sn atom, as our fit to measured intermetallics also finds, with a wide scatter. That changes its energy above the hull only where elemental Sn is a competing phase."], "structure": {"origin_choice": 2, "cell": {"a": 4.534, "b": 6.851, "c": 5.578}, "sites": [["La", "2a", 0.25, 0.25, 0.1769], ["Rh", "4e", 0.25, 0.0461, 0.6502], ["Sn", "2b", 0.25, 0.75, 0.3259]], "relaxed_in": "r²SCAN", "before_relaxation": {"source": "a calculated one from the Alexandria database", "space_group": "Pmmn", "origin_choice": 2, "cell": {"a": 4.595, "b": 6.753, "c": 5.576}, "sites": [["La", "2a", 0.25, 0.25, 0.1782], ["Rh", "4e", 0.25, 0.0402, 0.6578], ["Sn", "2b", 0.25, 0.75, 0.3136]]}}, "values": {"formation_energy_eV_per_atom": -0.748, "energy_above_hull_meV_per_atom": 50, "cohesive_energy_eV_per_atom": 5.27, "band_gap_eV": 0.0, "states_at_fermi_level_per_eV_per_atom": 0.5, "unenhanced_sommerfeld_coefficient_mJ_per_K2_per_mol_of_atoms": 1.18, "density_g_per_cm3": 8.88, "volume_Å3_per_atom": 21.66, "magnetic_order": "none", "formation_energy_with_spin_orbit_eV_per_atom": -0.747, "band_gap_with_spin_orbit_eV": 0.0, "states_at_fermi_level_with_spin_orbit_per_eV_per_atom": 0.51, "dimensions_of_bonding": 3, "is_polar": false, "nearest_neighbours_Å": {"Rh–Sn": 2.67, "La–Rh": 2.99}, "neighbours": {"La": "8 Rh (2 at 2.99, 4 at 3.19 and 2 at 3.25 Å) and 6 Sn (2 at 3.52, 2 at 3.58 and 2 at 3.61 Å)", "Rh": "3 Sn (2 at 2.67 and 1 at 2.72 Å), 3 Rh (1 at 2.79 and 2 at 2.89 Å) and 4 La (1 at 2.99, 2 at 3.19 and 1 at 3.25 Å)", "Sn": "6 Rh (4 at 2.67 and 2 at 2.72 Å) and 6 La (2 at 3.52, 2 at 3.58 and 2 at 3.61 Å) [distorted icosahedron]"}, "lowest_mixture_of_other_formulas": [{"formula": "LaRh3Sn2", "space_group": "P6mm", "share_of_atoms": 0.5, "formation_energy_eV_per_atom": -0.762, "structure_is_by_analogy": true}, {"formula": "LaRh2", "space_group": "Fd-3m", "share_of_atoms": 0.25, "formation_energy_eV_per_atom": -0.731, "structure_is_from": "the Materials Project"}, {"formula": "LaRhSn", "space_group": "P-62m", "share_of_atoms": 0.25, "formation_energy_eV_per_atom": -0.937, "structure_is_from": "the Materials Project"}], "energy_above_that_mixture_meV_per_atom": 50}, "notes_on_the_results": {"notes": ["Another structure of this formula, one from Alexandria in space group P6_3/mmc, lies 11 meV per atom below the crystal. That structure has a formation energy of −0.759 eV per atom and 21.2 Å³ per atom, and is listed with 8 atoms in its primitive cell. On its own mesh of k-points, that structure's gap is zero in r²SCAN.", "No lower state came from starting with parallel spins."]}, "run_times": {"relaxation_and_ground_state": ["The learned potential PET-MAD, first guess at the structure, which DFT may not use (8 atoms): 14 s on 4 vCPUs (AMD EPYC).", "r²SCAN single point, 5 runs (8 atoms): from 7 s (180 k-points, light settings) to 16 s (540 k-points) on 4 vCPUs (AMD EPYC), summing to 56 s.", "r²SCAN relaxation (8 atoms, 240 k-points, 7 steps): 15 s on 16 vCPUs (Intel Xeon).", "r²SCAN single point with band energies (8 atoms, 240 k-points, bands at 240 k-points): 13 s on 16 vCPUs (Intel Xeon).", "r²SCAN single point with density of states (8 atoms, 128 k-points, 1,024-point k-mesh for the density of states): 10 s on 16 vCPUs (Intel Xeon).", "r²SCAN+SOC single point with density of states (8 atoms, 128 k-points, 1,024-point k-mesh for the density of states): 36 s on 16 vCPUs (AMD EPYC).", "Together these used 24 vCPU-minutes."]}}